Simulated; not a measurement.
{"formula": "La2Pd4ZnAs3", "space_group": "P-4m2", "property": "electric field gradients and quadrupole couplings", "method": {"name": "r²SCAN", "program": "dft", "known_error": "In our tests on 74 crystals, 83 quadrupole couplings of various elements lay typically 10% from the measured ones, and within 25% four times in five, though small ones can be far off."}, "notes": ["The gradients are for atoms at rest. Vzz is the tensor's principal value of largest size. A coupling is the size of eQVzz/h, for the isotope's tabulated quadrupole moment Q (Stone, IAEA, INDC(NDS)-0833, 2021). A site's number counts its element's sites in the structure's order."], "caution": "Some of these results are doubtful; see the notes after them.", "values": {"sites": {"La": {"Vzz_1e21_V_per_m2": -3.13, "asymmetry": 0.54, "isotope": "139La", "quadrupole_coupling_size_MHz": 15.6, "highest_NQR_line_MHz": 3.24}, "Pd1": {"Vzz_1e21_V_per_m2": null}, "Pd2": {"Vzz_1e21_V_per_m2": null}, "Pd3": {"Vzz_1e21_V_per_m2": null}, "Zn": {"Vzz_1e21_V_per_m2": -0.27, "asymmetry": 0.0, "isotope": "67Zn", "quadrupole_coupling_size_MHz": 0.797, "highest_NQR_line_MHz": 0.239}, "As1": {"Vzz_1e21_V_per_m2": -6.97, "asymmetry": 0.0, "Vzz_axis": "along c", "isotope": "75As", "quadrupole_coupling_size_MHz": 52.4, "highest_NQR_line_MHz": 26.2}, "As2": {"Vzz_1e21_V_per_m2": 4.59, "asymmetry": 0.92, "Vzz_axis": "along c (towards a neighbouring Pd)", "isotope": "75As", "quadrupole_coupling_size_MHz": 34.5, "highest_NQR_line_MHz": 19.5}}}, "structure": {"cell": {"a": 4.354, "c": 10.235}, "sites": [["La", "2g", 0, 0.5, 0.2426], ["Pd", "1a", 0, 0, 0], ["Pd", "1b", 0.5, 0.5, 0], ["Pd", "2g", 0, 0.5, 0.6227], ["Zn", "1c", 0.5, 0.5, 0.5], ["As", "1d", 0, 0, 0.5], ["As", "2g", 0, 0.5, 0.8639]], "relaxed_in": "r²SCAN", "starting_structure": "a calculated one from the Alexandria database"}, "ground_state": {"method": "r²SCAN", "program": "dft", "energy_above_hull_meV_per_atom": 65, "magnetic_order": "none"}, "notes_on_the_results": {"notes": ["In 10²¹ V/m², Vzz comes out as +2.34 (asymmetry 0.00) at Pd1, +1.07 (asymmetry 0.00) at Pd2 and +6.48 (asymmetry 0.33) at Pd3. That isn't given as a value, since it's what is left of large parts that cancel, on which our codes have disagreed.", "By Löwdin's projections, As1's p orbital along the axis of Vzz holds 1.30 electrons, and the two across it 1.28 each on average; As2's p orbital along the axis of Vzz holds 1.21 electrons, and the two across it 1.27 each on average. These counts move charge from anions to cations, so they compare only between sites with like neighbours, and to about 0.03 electron. In our tests an imbalance of under 0.2 electron followed the gradient poorly.", "At La and Zn, a coarser mesh of k-points may change the gradient by up to a quarter, or by 0.04 × 10²¹ V/m² where it is small.", "Where the asymmetry is near 1, Vzz's sign and axis say little."]}, "run_times": {"this_property": ["r²SCAN single point with electric field gradients (10 atoms, 2,028 k-points): 34 s on 16 vCPUs (AMD EPYC).", "r²SCAN single point with electric field gradients (10 atoms, 968 k-points): 46 s on 4 vCPUs (AMD EPYC).", "r²SCAN single point (10 atoms, 432 k-points): 32 s on 4 vCPUs (AMD EPYC).", "Together these used 14 vCPU-minutes."]}}